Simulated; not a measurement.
{"film": "amorphous In–Hf–Zn oxide (In:Hf:Zn = 3:1:2)", "defect": "a proton", "series": "Protons in whole cells of amorphous oxides, from film to film", "method": "Plane-wave PAW DFT in our DFT code, at the one k-point (¼, ¼, ¼) and at the film's own fixed lattice. r²SCAN found the structures, with the middle of a smooth cutoff at 330 eV in the searches and then at 540 eV. HSE06, DD-PBE0 and HISS are single points at those structures, at 510 eV. DD-PBE0 has 1/ε∞ = 0.251 of exact exchange, by the film's calculated ε∞, and HISS is a double range-separated hybrid. An even number of electrons was relaxed without spin, and then tested for a lower magnetic state in r²SCAN, but not in the hybrids. \"HSE06, relaxed\" has each structure converged again in HSE06. The search alone was at the k-point (½, ½, ½). A site is named by the metals about its O in the perfect film. The proton was relaxed from three starts on every O, and from more on the lower ones, with no anneal of the film. The hydride was relaxed in holes throughout the cell, and again about the lowest. A minimum or a hop wasn't kept if its atoms that move over 0.5 Å are 20 or more, and form a chain across the cell, and so join their own images. A glass can relax for good when it's disturbed. So at low or limiting minima the defect was undone and the film relaxed, and any gain of over 0.05 eV was added back there, and at each minimum that is nearer to that film than to the first. That test can miss a gain, so a low site may still owe some of its depth to one. It can also find a gain that a form hadn't taken, which puts that form too high. H⁻ was also searched at a few single sites of the same cell, at (¼, ¼, ¼) and with its hops. The lowest of those forms count too where, after tests for a chain and for a gain, they lie clearly under the others in r²SCAN or in a hybrid's single point. At −1, H was also searched throughout the cell as a hydroxyl beside two electrons that metals trap, mostly by drawing two metals together as the O between them made way, or by making room for a lone pair on any Sn, Sb or Ge. That search was at (¼, ¼, ¼), and passed over any form whose undoing left the glass itself lower. Each such form has its own correction for images. It had no hops, so how fast it arises is unknown. The table's energies are r²SCAN single points at 540 eV on the search's structures. An O's lowest minimum may also be one that the search for hops came upon, and the low sites were searched hardest. The cell's lowest were relaxed again at 540 eV. A formation energy has the Fermi level at the same method's conduction edge, with the atoms at rest, counts O from ½O₂ and H from ½H₂, and has Kumagai and Oba's correction for a charge's images, as the mean over the cell's converged structures at that charge. The level is the Fermi level at which the lowest forms that were found at the two charges tie, wherever they lie in the cell. It's counted from that edge, so one in the gap is negative. Lengths, charges and harmonic wavenumbers are r²SCAN's. A metal counts as bonded to O and to H within 2.65 and 2.45 Å for In, 2.75 and 2.45 Å for Hf and 2.5 and 2.25 Å for Zn. A bond to O is broken or made if it passes that by 0.15 Å on both sides.", "film's_making": "The film is modelled by 6 cubic and periodic cells of 145 atoms, with no surface and no hydrogen of their own. They're fully oxidised (In at +3, Hf at +4, Zn at +2), so no cation dopes them, and they have no carriers. A learned potential cooled each from a melt, at 30 K/ps from 1,900 to 700 K, at no pressure. Its cations began mixed at random, and cells so small can't show whether they would separate. 1 more of this film's cells was dropped for beginning to crystallise. r²SCAN relaxed the cells to zero pressure, though a cube keeps a shear stress, mostly of 1 to 2 GPa, and aged them: it put a vacancy (neutral, and +2) or a proton at each O, or a hydride beside each metal atom, relaxed, undid that and relaxed again, and kept forms that were over 0.04 eV lower with no O–O or metal–metal bond. A wider search can still find lower ones. A sputtered or ALD film isn't made so, and its structure may differ.", "known_errors": "The following tests are of the same methods in amorphous In–Ga–Zn oxides, and not in this film. In six cells of different compositions, r²SCAN's search for the proton went on with more starts at every O and about 70% more hops, which lowered the lowest site in one, by 0.06 eV. An anneal by a learned potential, of 32 ps at up to 900 K, then led to a deeper site in two, by 0.12 and 0.18 eV (9 and 15% of the long-range barrier), or in all six, by up to 0.5, if changes that span the cell count. None of those cells was of lowered density. Some of a site's depth in a hybrid may be a gain of the film's that r²SCAN lacks. The remaining tests were of defects at single sites in such films. Forms in five compositions were relaxed again in cells eight times as large, in r²SCAN at the lower cutoff and with no new search. Some bare vacancies then gave their electrons to the band, and fell by 0.4 to 1.5 eV (30% of r²SCAN's gap or more), so the small cell can hold forms that a film wouldn't. They were all three neutral ones whose filled level lay within 0.3 eV of the conduction edge, three of 13 from there to 0.7, and seven of nine at +1 within 0.6, but none of 13 deeper forms. With electrons kept at the defect, 39 levels moved by 0.05 eV (root mean square; 4% of that gap), and 81 formation energies by 0.06, but 20 others, in which more than five atoms move over 0.5 Å, by 0.18 (15%). At the same structures, 16 r²SCAN levels differed in VASP by 0.04 eV, and 40 formation energies by 0.07 (root mean squares; 3 and 5% of the gap). From each method's conduction edge, 29 levels lay on average 0.57 eV higher in r²SCAN than in the RPA with G₀W₀'s edge, and 0.40 higher in HSE06 (19 and 14% of G₀W₀'s gap). DD-PBE0's and HISS's differed from the RPA's by 2 and 5% of it (root mean squares), though their gaps are 17% wider. Those tests were made before the hydroxyl was searched at −1. With about twice the starts its energy stayed within 0.05 eV at 17 of 24 sites, fell at six, by up to 0.3 eV (about 25% of r²SCAN's gap), and rose at one, by 0.4. A site then also starts from the whole cell's other minima, which lowered about one in eight, by a median of 0.3 eV and up to 1.2. Others may be missed by as much. In cells eight times as large, 20 forms with two electrons trapped beside one H were relaxed again too. Five of the nine whose filled level lay over r²SCAN's conduction edge or within 0.3 eV of it gave them to the band, but none of 11 deeper ones. With their electrons kept, their levels moved by 0.05 eV (root mean square; 3% of r²SCAN's gap). With the hydroxyl, 13 r²SCAN levels differed in VASP by 0.02 eV (2% of the gap), and 11 lay on average 0.57 eV over the RPA's, HSE06's 0.36 over, DD-PBE0's 0.04 under and HISS's 0.06 over (19, 12, 1 and 2% of G₀W₀'s gap). The correction for images puts its whole charge at the H, which by a model of two point charges lowers its level by about 0.02 eV.", "lab_check": "Nothing that this method gives for defects in this film has been checked against measurements. Against six measured amorphous oxides with Sn or Mg, HSE06's gaps were on average 31% too narrow, and HISS's and DD-PBE0's 12 and 15% off (root mean squares). What follows is of the same method in oxides of In, Ga and Zn alone. We found no measured thermodynamic level or formation energy of this defect in an amorphous film, so those and their trends with composition are unchecked. r²SCAN and HSE06 make H a shallow donor in crystalline ZnO, In₂O₃ and β-Ga₂O₃, as H or muonium is observed to be, while DD-PBE0 and HISS put its (+1/−1) level 0.3 eV under β-Ga₂O₃'s conduction edge. In dense amorphous InGaZnO₄ each method makes the lowest H⁺ stabler than the lowest H⁻ up to the conduction edge, in all eight cells, and in HSE06 no neutral atom was stable at any of 58 sites, as measured carriers and muons imply. A hydroxyl beside two trapped electrons, which was searched after that check, is stabler than the cell's lowest H⁺ at the edge in one of them in DD-PBE0 and HISS, and in none in r²SCAN or HSE06. With no bar set, H⁻'s filled level there (at the 50 or so sites where it stood out from the valence band) was on average 27% shallower in HSE06 than a measured state that grows with H but may be OH's, and 3 to 6% deeper in HISS and DD-PBE0. Five of hydrogen's harmonic wavenumbers in crystalline ZnO and In₂O₃ were 5.3% from measured ones in r²SCAN (root mean square, with the stretches' anharmonicity taken out), which just misses our bar of 5%. HSE06's gap of amorphous InGaZnO₄ is 21% under measured ones, and DD-PBE0's and HISS's are 8 to 9% over.", "cell": {"name": "cell 3", "atoms": "In30 Hf10 Zn20 O85", "side_Å": 12.29, "film's_density_g/cm³": 7.16, "defects_per_cm³": "5e+20"}, "table_in_r²SCAN": {"columns": "the O and its metals; and at its lowest minimum, H's distances to that O and to the next in Å, the furthest move of an atom of the film in Å, and the energy. Energies are in eV, over the table's lowest.", "rows": ["60 InHfZn 0.974 1.92 0.4 0.91", "61 InHfZn2 0.980 1.94 1.4 0.96", "62 In2HfZn 1.028 1.50 0.7 0.79", "63 In2Zn2 1.009 1.60 0.8 0.67", "64 Hf2Zn2 0.988 1.80 0.8 1.69", "65 In2Hf 1.000 1.60 2.3 0.53", "66 In3Zn 1.051 1.41 0.9 1.47", "67 InHfZn2 0.980 1.94 0.7 1.52", "68 In2HfZn 0.974 2.06 0.4 1.27", "69 In3Zn 0.980 1.99 0.8 0.93", "70 In2Zn2 0.972 2.03 1.0 0.77", "71 InHf2Zn 1.013 1.68 1.1 1.74", "72 In2Zn2 0.970 2.51 0.8 0.50", "73 In3Zn 1.012 1.53 2.2 0.21", "74 In4 0.993 1.76 0.9 1.10", "75 In2Zn 0.979 2.01 1.3 0.08", "76 InHfZn2 1.028 1.47 0.6 0.49", "77 In3Zn 0.972 2.17 0.6 0.76", "78 In3Zn 0.971 2.87 0.8 0.75", "79 InHf2 0.991 1.73 0.2 1.32", "80 Hf3 0.994 1.66 0.7 1.37", "81 InHfZn2 0.993 1.79 0.8 1.30", "82 In2Hf 1.024 1.52 1.0 0.62", "83 In2Hf 1.005 1.75 0.7 0.78", "84 In2Hf2 0.968 2.08 0.6 1.63", "85 In2Zn2 1.005 1.67 0.6 0.36", "86 InHfZn 0.970 2.27 0.5 1.17", "87 In2Zn2 0.982 1.82 0.4 0.75", "88 In3Zn 0.974 2.13 1.3 0.68", "89 In2Zn2 1.008 1.57 1.2 0.51", "90 Hf3 0.982 2.16 0.4 1.15", "91 In2Zn2 0.982 1.81 0.8 1.02", "92 In2Hf 0.975 2.26 0.3 1.03", "93 InHf2Zn 1.017 1.60 0.5 1.53", "94 In3Zn 0.992 1.78 1.4 0.38", "95 In3Zn 0.989 1.66 0.6 0.57", "96 In3Zn 0.983 1.87 0.7 0.37", "97 In3Zn 1.009 1.52 0.7 0.99", "98 In2Zn2 0.992 1.80 0.6 0.86", "99 In3Zn 0.993 1.68 0.9 0.79", "101 InHfZn 0.969 2.03 0.3 0.33", "102 InZn3 0.969 2.60 0.8 0.35", "103 InHf2Zn 1.022 1.52 0.4 1.37", "104 In2Zn2 0.986 1.85 0.8 0.92", "105 In3Zn 1.044 1.44 0.7 0.83", "106 In3Hf 0.976 2.09 0.7 0.96", "107 In4 0.989 1.79 1.2 0.58", "108 Hf2Zn 0.978 2.21 0.3 1.17", "109 In2Hf 0.967 2.24 0.2 0.39", "110 InHfZn 0.971 1.95 0.7 1.10", "111 In3Hf 1.009 1.54 0.6 0.73", "112 InHf2 1.001 1.76 0.6 1.16", "113 InHfZn 0.967 2.32 0.2 0.67", "114 In2HfZn 0.970 1.96 1.0 0.83", "115 In3 0.996 1.79 0.8 0.21", "116 InHfZn 1.027 1.50 0.8 1.32", "117 In2Zn2 1.017 1.66 1.0 1.04", "118 In2HfZn 0.979 2.06 2.4 0.94", "119 InHfZn2 0.983 2.07 1.2 1.06", "120 In4 0.993 1.68 1.2 0.29", "121 In2Zn2 0.974 2.08 0.6 0.93", "122 In3Zn 0.985 1.85 0.5 0.79", "123 In3 1.001 1.61 0.8 0.00", "124 InHf2 0.983 1.76 0.3 1.26", "125 In2Zn 1.006 1.64 0.6 0.35", "126 In2Zn 0.973 2.29 0.4 0.52", "127 HfZn2 1.023 1.59 0.5 0.69", "128 InHf3 1.012 1.59 0.5 1.70", "129 InHf2 0.996 1.77 0.3 0.83", "130 In3Zn 0.991 1.71 0.7 1.08", "131 In3 0.975 2.11 0.7 0.85", "132 InHfZn 1.009 1.66 0.5 0.38", "133 InHfZn2 1.004 1.65 0.5 0.81", "134 In3Zn 0.972 1.84 2.4 0.32", "135 In3Hf 0.984 1.82 1.0 1.35", "136 In2Hf 0.970 2.46 0.6 1.05", "137 In3Zn 0.999 1.67 0.7 0.70", "138 In3Hf 0.973 2.21 0.5 1.57", "139 InHfZn2 0.977 2.08 0.9 0.93", "140 In2Zn 0.968 2.38 0.9 0.44", "141 In3Zn 0.977 1.96 0.8 1.28", "142 In3Zn 0.973 2.20 1.1 1.04", "143 In3Zn 0.971 2.31 1.4 0.66", "144 In2HfZn 0.997 1.66 0.5 1.19"], "mean_eV": 0.87, "standard_deviation_eV": 0.4, "mean_by_metals_eV": {"In2Zn": "0.35 at 4 sites", "In3": "0.35 at 3 sites", "In4": "0.66 at 3 sites", "In2Hf": "0.73 at 6 sites", "In2Zn2": "0.76 at 11 sites", "In3Zn": "0.77 at 19 sites", "InHfZn": "0.84 at 7 sites", "In2HfZn": "1.00 at 5 sites", "InHfZn2": "1.01 at 7 sites", "InHf2": "1.14 at 4 sites", "In3Hf": "1.15 at 4 sites", "InHf2Zn": "1.55 at 3 sites"}}, "O_on_which_no_minimum_was_kept": {"InHfZn2": 1}, "cell's_gap_eV": {"r²SCAN": 1.62, "HSE06": 2.64, "DD-PBE0": 3.35, "HISS": 3.54, "HSE06, relaxed": 2.7}, "lowest_at_charge_+1": [{"site": "O 123 (In3)", "its_metals_in_the_perfect_film_(and_how_many_O_each_has)": "In at 2.04 Å (6 O), In at 2.09 Å (6 O), In at 2.28 Å (5 O)", "hydrogen_is": "a hydroxyl", "hydrogen": [{"nearest_O_Å": 1.002, "next_O_Å": 1.6, "between_those_O_Å": 2.6, "nearest_O's_metals": "In at 2.08 Å (6 O), In at 2.10 Å (6 O)", "Bader_charge_e": 0.61}], "H's_wavenumbers_cm⁻¹": [2928, 1206, 1002], "film's_change": {"furthest_move": "O by 0.80 Å", "move_over_0.5_Å": "1 O and 1 Zn", "bonds_broken": "2 In–O", "bonds_made": "2 Zn–O"}, "atoms_within_3.5_Å_xyz": "H 0.00 0.00 0.00; O 0.56 0.43 0.71; O -0.97 -0.45 -1.20; O 1.55 -1.52 -1.11; Zn -0.45 -2.35 -0.72; In -1.54 1.64 -1.10; In 2.32 -0.67 0.74; In -0.71 0.64 2.38; O -1.51 2.12 0.98; In 1.85 0.21 -2.24; O -2.12 -0.90 2.00; O 2.99 1.16 -0.65; O 1.37 -2.29 1.99; O 0.11 3.29 -1.03", "formation_energy_eV": {"r²SCAN": -1.05, "HSE06": -0.94, "DD-PBE0": -0.62, "HISS": -0.58, "HSE06, relaxed": -0.91}}, {"site": "O 123 (In3)", "its_metals_in_the_perfect_film_(and_how_many_O_each_has)": "In at 2.04 Å (6 O), In at 2.09 Å (6 O), In at 2.28 Å (5 O)", "hydrogen_is": "a hydroxyl", "hydrogen": [{"nearest_O_Å": 0.999, "next_O_Å": 1.63, "between_those_O_Å": 2.61, "nearest_O's_metals": "In at 2.08 Å (6 O), In at 2.11 Å (6 O)", "Bader_charge_e": 0.61}], "H's_wavenumbers_cm⁻¹": [3007, 1162, 1009], "film's_change": {"furthest_move": "O by 0.80 Å", "move_over_0.5_Å": "1 O", "bonds_broken": "1 In–O"}, "atoms_within_3.5_Å_xyz": "H 0.00 0.00 0.00; O 0.54 0.48 0.68; O -1.05 -0.46 -1.16; O 1.69 -1.37 -1.15; In 2.30 -0.63 0.73; In -1.57 1.67 -1.06; In -0.71 0.65 2.38; Zn -1.09 -2.26 -0.57; O -1.54 2.14 1.01; O -2.06 -0.91 1.89; In 1.90 0.32 -2.24; O 1.31 -2.26 1.99; O 3.00 1.27 -0.61; O 0.08 3.31 -1.00", "formation_energy_eV": {"r²SCAN": -1.04, "HSE06": -0.94, "DD-PBE0": -0.62, "HISS": -0.65, "HSE06, relaxed": -0.91}}, {"site": "O 75 (In2Zn)", "its_metals_in_the_perfect_film_(and_how_many_O_each_has)": "Zn at 1.86 Å (3 O), In at 2.13 Å (6 O), In at 2.13 Å (6 O)", "hydrogen_is": "a hydroxyl", "hydrogen": [{"nearest_O_Å": 0.99, "next_O_Å": 1.74, "between_those_O_Å": 2.64, "nearest_O's_metals": "In at 2.18 Å (6 O), In at 2.21 Å (6 O)", "Bader_charge_e": 0.61}], "H's_wavenumbers_cm⁻¹": [3223, 1011, 801], "film's_change": {"furthest_move": "Zn by 1.23 Å", "move_over_0.5_Å": "1 Zn, 2 O and 1 In", "bonds_broken": "2 In–O", "bonds_made": "3 Zn–O"}, "atoms_within_3.5_Å_xyz": "H 0.00 0.00 0.00; O -0.80 -0.10 -0.58; O 0.90 0.99 1.12; O 1.85 -1.07 -0.62; In -1.13 2.09 -0.48; Zn 0.19 -2.50 -0.23; In 2.55 -0.18 1.27; In 2.26 0.69 -1.68; In -0.89 -0.53 -2.71; In -0.28 1.05 2.82; O -1.77 -0.45 2.56; O -1.19 2.60 1.56; O -1.08 1.68 -2.64; O 1.07 0.05 -3.31; O -1.19 -3.04 1.20", "formation_energy_eV": {"r²SCAN": -0.94, "HSE06": -0.79, "DD-PBE0": -0.47, "HISS": -0.36, "HSE06, relaxed": -0.77}}], "lowest_H⁻_at_charge_−1,_from_155_starts": [{"hydrogen_is": "H on metal", "hydrogen": [{"nearest_O_Å": 2.48, "its_metals": "In at 1.87 Å (5 O), In at 1.88 Å (4 O)", "Bader_charge_e": -0.43}], "H's_wavenumbers_cm⁻¹": [1558, 837, 679], "film's_change": {"furthest_move": "O by 1.69 Å", "move_over_0.5_Å": "11 O and 4 Zn", "bonds_broken": "3 In–O, 1 Hf–O and 3 Zn–O", "bonds_made": "5 In–O, 1 Hf–O and 5 Zn–O"}, "atoms_within_3.5_Å_xyz": "H 0.00 0.00 0.00; In -1.87 -0.05 -0.04; In 1.37 0.99 0.83; O -1.15 -2.05 0.80; O 0.35 2.51 -0.27; O 1.23 -0.50 2.31; O -1.79 1.16 -1.74; O 1.12 0.07 -2.53; In 0.97 -2.43 1.50; In 0.28 1.97 -2.34; Zn 1.56 -1.81 -1.95; O -0.60 1.53 2.80; O 1.22 -3.03 -0.52; O 3.16 1.23 -0.25", "formation_energy_eV": {"r²SCAN": 0.37, "HSE06": 0.1, "DD-PBE0": -0.23, "HISS": -0.4, "HSE06, relaxed": 0.08}, "notes": ["It came from the search at a single site, whose runs are in that one's record.", "The film doesn't go back once this form is undone, but in r²SCAN stays 0.29 eV over where it began, which could hide a gain of its own."]}, {"hydrogen_is": "H on metal", "hydrogen": [{"nearest_O_Å": 2.495, "its_metals": "Zn at 1.77 Å (4 O), In at 1.99 Å (5 O), In at 2.10 Å (5 O)", "Bader_charge_e": -0.5}], "H's_wavenumbers_cm⁻¹": [1346, 1052, 745], "film's_change": {"furthest_move": "O by 0.80 Å", "move_over_0.5_Å": "1 O and 2 Zn", "bonds_broken": "1 In–O and 2 Zn–O", "bonds_made": "3 Zn–O"}, "atoms_within_3.5_Å_xyz": "H 0.00 0.00 0.00; Zn -0.43 -0.44 -1.66; In -1.73 0.55 0.84; In 1.58 0.54 1.29; O -0.20 0.56 2.42; O 0.32 -2.17 -1.48; O 0.99 0.87 -2.33; O -2.53 -0.52 -0.86; O 1.14 2.49 0.35; O -1.59 2.06 -0.93; O -1.19 -2.15 1.46; O 1.62 -1.70 1.75; In 0.40 -2.95 0.38; O 3.12 0.37 -0.04; In 0.25 2.83 -1.59; In -0.09 -1.48 3.10", "formation_energy_eV": {"r²SCAN": 0.58, "HSE06": 0.39, "DD-PBE0": 0.06, "HISS": -0.01, "HSE06, relaxed": 0.36}}, {"hydrogen_is": "H on metal", "hydrogen": [{"nearest_O_Å": 2.44, "its_metals": "In at 1.77 Å (5 O), Zn at 1.92 Å (4 O)", "Bader_charge_e": -0.4}], "H's_wavenumbers_cm⁻¹": [1604, 716, 658], "film's_change": {"furthest_move": "O by 1.11 Å", "move_over_0.5_Å": "1 O and 1 Zn", "bonds_broken": "1 In–O and 2 Zn–O", "bonds_made": "1 In–O and 2 Zn–O"}, "atoms_within_3.5_Å_xyz": "H 0.00 0.00 0.00; In 0.08 1.28 1.23; Zn -0.07 -0.58 -1.83; O -1.61 0.70 -1.70; O -2.23 -1.38 0.79; O 1.44 0.84 -2.19; O 2.32 1.05 1.18; O 0.97 -2.22 -1.44; O -0.18 -0.24 2.84; O 0.79 2.97 -0.17; In -3.12 0.26 -0.18; In -0.02 2.34 -2.12; O -2.27 1.93 1.06; Zn 3.04 -0.67 1.33", "formation_energy_eV": {"r²SCAN": 0.64, "HSE06": 0.5, "DD-PBE0": 0.17, "HISS": 0.1, "HSE06, relaxed": 0.47}}], "level_(+1/−1)_with_H⁻_alone_at_−1,_from_the_conduction_edge_eV": {"r²SCAN": 0.71, "HSE06": 0.52, "DD-PBE0": 0.2, "HISS": 0.13, "HSE06, relaxed": 0.49}, "methods_agree_on_its_sign": true, "lowest_hydroxyls_beside_two_trapped_electrons_at_charge_−1,_from_280_starts": [{"hydrogen_is": "a hydroxyl", "hydrogen": [{"nearest_O_Å": 0.975, "next_O_Å": 2.45, "between_those_O_Å": 2.75, "nearest_O's_metals": "Zn at 2.13 Å (5 O), In at 2.17 Å (6 O), In at 2.21 Å (6 O)", "Bader_charge_e": 0.5}], "trapped_electrons": {"of_the_highest_filled_level": "In with 4 O has 15% (and gains 0.56 e), In with 4 O has 14% (and gains 0.59 e)", "closest_of_those_metals": "In–In at 2.86 Å, against 3.48 in the perfect film"}, "H's_wavenumbers_cm⁻¹": [3449, 924, 685], "film's_change": {"furthest_move": "O by 2.11 Å", "move_over_0.5_Å": "5 O, 3 Zn and 1 In", "bonds_broken": "6 In–O and 3 Zn–O", "bonds_made": "3 In–O and 5 Zn–O"}, "atoms_within_3.5_Å_xyz": "H 0.00 0.00 0.00; O -0.11 0.36 -0.90; O -2.05 0.94 0.96; In 1.15 -1.96 0.96; In -1.12 -0.69 2.14; In -2.31 0.26 -1.08; In 1.06 -0.94 -2.20; Zn 1.22 1.96 -1.35; O 0.65 -2.68 -1.03; O 2.62 0.47 -1.42; O -2.11 -1.82 -1.15; In -0.88 2.86 0.99; O 1.19 2.55 1.59; O -0.30 3.11 -0.98", "formation_energy_eV": {"r²SCAN": 0.2, "HSE06": -0.24, "DD-PBE0": -0.56, "HISS": -0.65, "HSE06, relaxed": -0.26}, "notes": ["The film doesn't go back once this form is undone, but in r²SCAN stays 0.08 eV over where it began, which could hide a gain of its own."]}, {"hydrogen_is": "a hydroxyl", "hydrogen": [{"nearest_O_Å": 0.969, "next_O_Å": 2.11, "between_those_O_Å": 3.07, "nearest_O's_metals": "In at 2.21 Å (6 O), Zn at 2.28 Å (5 O), In at 2.45 Å (6 O)", "Bader_charge_e": 0.55}], "trapped_electrons": {"of_the_highest_filled_level": "In with 4 O has 25% (and gains 0.78 e), In with 5 O has 13% (and gains 0.38 e)", "closest_of_those_metals": "In–In at 2.85 Å, against 3.49 in the perfect film"}, "H's_wavenumbers_cm⁻¹": [3644, 922, 656], "film's_change": {"furthest_move": "O by 1.90 Å", "move_over_0.5_Å": "7 O and 3 Zn", "bonds_broken": "3 In–O and 3 Zn–O", "bonds_made": "3 In–O and 4 Zn–O"}, "atoms_within_3.5_Å_xyz": "H 0.00 0.00 0.00; O 0.95 -0.17 -0.11; O -1.97 0.72 0.26; In -1.71 -0.99 1.61; Zn 1.39 1.65 -1.40; O -0.23 0.26 2.65; In 1.32 -2.29 0.40; O -0.54 2.05 -1.70; O -0.84 -2.60 0.48; O 1.20 2.36 0.89; In 1.84 0.74 1.98; O -1.22 -1.43 -2.09; In -0.90 2.67 0.31; In -2.18 0.38 -1.84; In 0.97 -1.11 -2.83; O 2.27 -1.37 2.09; O 2.63 0.29 -2.12; O 1.02 -2.82 -1.66", "formation_energy_eV": {"r²SCAN": 0.55, "HSE06": 0.09, "DD-PBE0": -0.23, "HISS": -0.37, "HSE06, relaxed": 0.07}, "notes": ["The film doesn't go back once this form is undone, but in r²SCAN stays 0.48 eV over where it began, which could hide a gain of its own."]}], "that_level_with_the_lower_of_H⁻_and_a_hydroxyl_beside_two_trapped_electrons_eV": {"r²SCAN": 0.62, "HSE06": 0.35, "DD-PBE0": 0.03, "HISS": 0.0, "HSE06, relaxed": 0.32}, "methods_agree_on_that_one's_sign": true, "notes": ["The defect was undone at 46 minima of charge +1, and gains of up to 0.20 eV were added back at 16 of all 335."], "run_times": ["rough r²SCAN relaxations of a search, in our DFT code, 146 runs (145 to 146 atoms): 95 to 5,119 s each on 4 vCPUs (AMD EPYC, Intel Xeon).", "r²SCAN single points at the search's sites, with the search for lower states, in our DFT code, 4 runs (146 atoms): 67 to 139 s each on one H100.", "r²SCAN relaxation and single point, in our DFT code, 17 runs (145 to 146 atoms): 222 to 800 s each on 8 vCPUs (AMD EPYC, Intel Xeon).", "single points in HSE06, DD-PBE0, HISS, with the search for lower states, in our DFT code, 22 runs (145 to 146 atoms): 42 to 66 s each on one H100.", "HSE06 relaxation and single point, in our DFT code, 13 runs (145 to 146 atoms): 23 to 36 s each on one H100.", "single points in r²SCAN, HSE06, DD-PBE0, HISS, with the search for lower states, in our DFT code (145 atoms): 148 s on one H100.", "single points in HSE06, with the search for lower states, in our DFT code (145 atoms): 39 s on one H100.", "HSE06 relaxation and single point, in our DFT code (146 atoms): 1,009 s on 16 vCPUs (Intel Xeon).", "the whole cell's rough r²SCAN force constants, by finite differences, in our DFT code, 18 runs (146 atoms): 109 to 163 s each on one H100.", "r²SCAN saddle search and single point, in our DFT code, 11 runs (146 atoms): 269 to 490 s each on 8 vCPUs (AMD EPYC, Intel Xeon).", "HSE06 saddle search and single point, in our DFT code, 11 runs (146 atoms): 27 to 75 s each on one H100.", "single points in HSE06, DD-PBE0, HISS, with the search for lower states, in our DFT code, 3 runs (146 atoms): 663 to 1,770 s each on 16 vCPUs (AMD EPYC, Intel Xeon).", "the molecule H₂ in each method, in our DFT code (2 atoms): 128 s on 8 vCPUs (AMD EPYC).", "r²SCAN force constants by finite differences, in our DFT code, 12 runs (146 atoms): 220 to 949 s each on 8 vCPUs (AMD EPYC, Intel Xeon)."]}